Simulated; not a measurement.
{"formula": "Mg2Ti3O8", "space_group": "P6_3mc", "property": "thermal expansion", "method": {"name": "harmonic phonons by finite displacements in r²SCAN", "program": "Our DFT code for the forces and phonopy 4.13 for the interpolation, with our own scripts for the force constants and sums", "known_error": "In our tests of r²SCAN, 11 of 136 crystals with a measured structure had an imaginary mode, and in 7 crystals whose lowest mode was at 20i to 73i cm⁻¹, VASP's lay within 9 cm⁻¹ of it."}, "notes": ["The remaining notes are on the crystal's structure and ground state.", "In a wide-gap oxide of Ti, V, Nb, Ta, Mo or W, the gap in r²SCAN is typically 0 to 15% below the measured edge of absorption, by our tests."], "caution": "Some of these results are doubtful; see the notes after them.", "values": {"mean_linear_expansion_at_300_K_1e-6_per_K": null}, "structure": {"cell": {"a": 5.915, "c": 9.341}, "sites": [["Mg", "2b", "1/3", "2/3", 0], ["Mg", "2b", "1/3", "2/3", 0.3931], ["Ti", "6c", 0.1628, 0.8372, 0.6726], ["O", "2a", 0, 0, 0.0649], ["O", "2b", "1/3", "2/3", 0.7856], ["O", "6c", 0.1634, 0.8366, 0.2713], ["O", "6c", 0.4811, 0.5189, 0.5503]], "relaxed_in": "r²SCAN", "starting_structure": "a calculated one from the Materials Project"}, "ground_state": {"method": "r²SCAN", "program": "our DFT code", "energy_above_hull_meV_per_atom": 48, "magnetic_order": "none"}, "notes_on_the_results": {"notes": ["No expansion was calculated, since the quasi-harmonic approximation needs every phonon to be real.", "There are imaginary modes at 2 of the 4 wavevectors that were calculated. The lowest calculated mode is 84i cm⁻¹ at Γ. It has 98% of its kinetic energy on Ti, and moves the atoms mostly perpendicular to c. Ti moves furthest. So the crystal would distort at 0 K, unless zero-point motion prevents it. Heat can make such a structure stable, which harmonic phonons can't show.", "The remaining notes are on the crystal's structure and ground state.", "Learned potentials relaxed some other structures of this formula and put them higher, and DFT didn't calculate them, so one may still be lower."]}, "run_times": {"this_property": ["Our DFT code, r²SCAN single point (26 atoms, 144 k-points): 42 s on 4 vCPUs (AMD EPYC).", "Our DFT code, r²SCAN single point, 76 runs: from 24 s (26 atoms, 144 k-points) to 88 s (52 atoms, 72 k-points) on 16 vCPUs (AMD EPYC), summing to 72 min.", "Our DFT code, r²SCAN DFPT permittivity and Born charges with their ground state (26 atoms, 48 k-points, further k-points of its own for the field's response): 22 s on 16 vCPUs (AMD EPYC).", "phonopy, phonon spectrum and thermal properties from given force constants (26 atoms): 5 s on 4 vCPUs (AMD EPYC).", "phonopy, phonon density of states from given force constants (26 atoms): 2 s on 4 vCPUs (AMD EPYC).", "Together these used 19 vCPU-hours."]}}